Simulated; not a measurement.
{"material": "SnS on CdI₂", "family": "stacked monolayers of unlike semiconductors", "design": {"first": "CdI2", "second": "SnS"}, "what": "The band offsets of one monolayer on another. The barrier for an electron is the second sheet's conduction edge less the first's, and for a hole the first's valence edge less the second's. Where a sheet's two faces are of different elements, the one named last faces the other sheet. A polar sheet's free structure may be given either way up. No sheet's stability was tested. Structures are Cartesian, in Å.", "method": "The programs are VASP 6.6.1 (our patched build r9) and our DFT code, both without spin polarisation. Each free sheet is relaxed in r²SCAN+rVV10 in VASP, within its structure type, after a rough relaxation in PBEsol. Its band edges against the vacuum are from HSE06 in VASP, plus a shift by spin–orbit coupling. Its r²SCAN edges, which are given for comparison, are also VASP's, without the coupling. For CdI₂, the spin–orbit shift is from r²SCAN in VASP. For SnS, the spin–orbit shift is from r²SCAN in VASP. A slightly strained common cell gives the spacing, the binding and the dipole that joining makes, which is added to the offsets. The stack is relaxed in r²SCAN+rVV10 in VASP, with no dipole correction, and then in our DFT code, with a dipole correction, to forces of 0.03 eV/Å. Its binding and dipole are from single points in r²SCAN+rVV10 in our DFT code, with a dipole correction and without spin–orbit coupling. The common cell stands for a twisted or incommensurate stack, on which the spacing and binding depend. The sheets' mixing of states and screening of each other are left out, as are excitons, and an alloy is one ordered cell. The check against measurements used only VASP, with spin–orbit shifts from r²SCAN, so the steps in our DFT code are untested against measurement.", "check_against_measurements": {"summary": "No barrier for electrons was scored against a measurement in this family. Five between dichalcogenides of Mo, W or Pt were missed by 0.07 eV on average (Baranowski 2017, Li 2021, Catanzaro 2023, Zhao 2024, Zhang 2025). The one that was found for another sheet, from MoS₂ into BN, is converted from two measurements for holes that disagree (Xing 2020, Huberich 2026), and the calculation is 1.3 eV under their mean. The barrier for holes failed its check, mostly through doubtful measurements that it missed by up to 2.8 eV, as from WSe₂ into SnS₂ (Zribi 2019). It was 0.4 to 0.5 eV too small into BN from three dichalcogenides (Ulstrup 2019, Sushko 2020, Magorrian 2022), and 0.4 too large from MoSe₂ into PbI₂ (Xiao 2020). From WS₂ into GaS it is 0.97 eV, against 0.58 for stoichiometric GaS and 0.92 for a sulphur-poor film (Lu 2021). The least change below is a guess from those misses. No binding energy was checked.", "properties": {"barrier for electrons": {"bar": "unchecked", "least_change_taken_as_resolved": "0.6 eV"}}, "failed": {"barrier for holes": "an error in a change of 1.12 eV, against a bar of 0.35 and 1.07 for predicting no change, mostly through three doubtful measurements among nine"}}, "first": {"name": "CdI2", "formula": "CdI2", "structure_type": "octahedra, like CdI₂", "edges_against_the_facing_vacuum_eV": {"r2SCAN": {"valence": -6.634, "conduction": -3.728}, "HSE06": {"valence": -6.962, "conduction": -3.538}, "HSE06_with_spin_orbit_shift": {"valence": -6.631, "conduction": -3.515}}, "edges_in_this_cell's_zone": ["Γ", "M"], "gap_eV": 3.116, "least_direct_gap_eV": 3.469, "vacuum_rise_from_far_to_facing_side_eV": 0.0, "before_relaxing": {"symbols": ["I", "Cd", "I"], "cell": [[4.0469, 0.0, 0.0], [-2.02345, 3.504718, 0.0], [0.0, 0.0, 17.193598]], "positions": [[0.0, 2.336479, 7.0], [0.0, 0.0, 8.596799], [2.02345, 1.168239, 10.193598]]}, "relaxed": {"symbols": ["I", "Cd", "I"], "cell": [[4.252142, 0.0, 0.0], [-2.126071, 3.682463, 0.0], [0.0, 0.0, 17.452875]], "positions": [[-0.0, 2.454975, 7.0], [-0.0, 0.0, 8.726437], [2.126071, 1.227488, 10.452875]]}}, "second": {"name": "SnS", "formula": "SnS", "structure_type": "puckered, like black phosphorus", "edges_against_the_facing_vacuum_eV": {"r2SCAN": {"valence": -4.925, "conduction": -3.03}, "HSE06": {"valence": -5.128, "conduction": -2.912}, "HSE06_with_spin_orbit_shift": {"valence": -5.123, "conduction": -2.997}}, "edges_in_this_cell's_zone": ["0.56 Å⁻¹ from Γ", "0.66 Å⁻¹ from Γ"], "gap_eV": 2.126, "least_direct_gap_eV": 2.324, "vacuum_rise_from_far_to_facing_side_eV": -0.0, "before_relaxing": {"symbols": ["Sn", "S", "Sn", "S"], "cell": [[4.026, 0.0, 0.0], [0.0, 4.4408, 0.0], [0.0, 0.0, 16.5864]], "positions": [[0.0, 0.177632, 9.5864], [2.013, 2.042768, 9.5864], [2.013, 2.398032, 7.0], [0.0, -0.177632, 7.0]]}, "relaxed": {"symbols": ["Sn", "S", "Sn", "S"], "cell": [[3.966142, 0.0, 0.0], [0.0, 4.347258, 0.0], [0.0, 0.0, 16.953471]], "positions": [[0.0, 0.215361, 9.953471], [1.983071, 1.958268, 9.53263], [1.983071, 2.38899, 7.0], [0.0, 4.131897, 7.420841]]}}, "alignment": "type II, with electrons in CdI₂ and holes in SnS, 1.51 eV apart", "barriers_from_first_into_second_eV": {"electron": 0.614, "hole": -1.604}, "stack": {"principal_strains": [[0.0175, -0.0088], [0.0091, -0.0167]], "spacing_A": 3.512, "rigid_binding_meV_per_A2": 13.33, "rise_of_second_sheet_by_the_dipole_eV": 0.097, "before_relaxing": {"symbols": ["I", "Cd", "I", "I", "Cd", "I", "I", "Cd", "I", "I", "Cd", "I", "I", "Cd", "I", "I", "Cd", "I", "I", "Cd", "I", "I", "Cd", "I", "I", "Cd", "I", "I", "Cd", "I", "I", "Cd", "I", "I", "Cd", "I", "I", "Cd", "I", "Sn", "S", "Sn", "S", "Sn", "S", "Sn", "S", "Sn", "S", "Sn", "S", "Sn", "S", "Sn", "S", "Sn", "S", "Sn", "S", "Sn", "S", "Sn", "S", "Sn", "S", "Sn", "S", "Sn", "S", "Sn", "S", "Sn", "S", "Sn", "S", "Sn", "S", "Sn", "S", "Sn", "S", "Sn", "S", "Sn", "S", "Sn", "S"], "cell": [[15.29801, 0.0, 0.0], [-7.34381, 13.420044, 0.0], [0.0, 0.0, 24.420346]], "positions": [[-1.522564, 10.667215, 7.0], [-3.248591, 12.387733, 8.726437], [-3.891755, 9.979007, 10.452875], [2.572654, 9.634904, 7.0], [0.846627, 11.355422, 8.726437], [0.203464, 8.946696, 10.452875], [6.667873, 8.602593, 7.0], [4.941846, 10.323111, 8.726437], [4.298682, 7.914385, 10.452875], [10.763092, 7.570281, 7.0], [9.037064, 9.2908, 8.726437], [8.393901, 6.882074, 10.452875], [-0.4397, 6.53797, 7.0], [-2.165728, 8.258489, 8.726437], [-2.808891, 5.849763, 10.452875], [3.655518, 5.505659, 7.0], [1.929491, 7.226178, 8.726437], [1.286328, 4.817451, 10.452875], [7.750737, 4.473348, 7.0], [6.02471, 6.193866, 8.726437], [5.381546, 3.78514, 10.452875], [11.845955, 3.441037, 7.0], [10.119928, 5.161555, 8.726437], [9.476765, 2.752829, 10.452875], [0.643163, 2.408726, 7.0], [-1.082864, 4.129244, 8.726437], [13.571983, 1.720518, 10.452875], [4.738382, 1.376415, 7.0], [3.012355, 3.096933, 8.726437], [2.369191, 0.688207, 10.452875], [8.833601, 0.344104, 7.0], [7.107573, 2.064622, 8.726437], [-0.8794, 13.07594, 10.452875], [5.585009, 12.731837, 7.0], [11.202792, 1.032311, 8.726437], [3.215818, 12.043629, 10.452875], [-5.617783, 11.699526, 7.0], [0.0, 0.0, 8.726437], [7.311037, 11.011318, 10.452875], [2.688958, 12.360903, 14.466875], [3.207613, 9.786668, 14.887716], [3.581501, 9.565061, 17.420346], [6.088706, 10.345837, 16.999505], [6.462594, 10.124229, 14.466875], [6.98125, 7.549994, 14.887716], [7.355138, 7.328387, 17.420346], [9.862343, 8.109163, 16.999505], [10.236231, 7.887555, 14.466875], [10.754886, 5.31332, 14.887716], [11.128775, 5.091713, 17.420346], [-1.662031, 5.872489, 16.999505], [-3.073229, 11.242566, 14.466875], [-2.554574, 8.668331, 14.887716], [-2.180686, 8.446724, 17.420346], [0.326519, 9.2275, 16.999505], [0.700408, 9.005892, 14.466875], [1.219063, 6.431657, 14.887716], [1.592951, 6.21005, 17.420346], [4.100156, 6.990826, 16.999505], [4.474044, 6.769218, 14.466875], [4.992699, 4.194983, 14.887716], [5.366588, 3.973376, 17.420346], [7.873793, 4.754152, 16.999505], [8.247681, 4.532544, 14.466875], [8.766336, 1.958309, 14.887716], [9.140224, 1.736702, 17.420346], [11.64743, 2.517478, 16.999505], [12.021318, 2.29587, 14.466875], [5.196163, 13.141679, 14.887716], [5.570051, 12.920072, 17.420346], [15.421066, 0.280804, 16.999505], [-1.288143, 5.650881, 14.466875], [-0.769487, 3.076646, 14.887716], [-0.395599, 2.855039, 17.420346], [2.111606, 3.635815, 16.999505], [2.485494, 3.414207, 14.466875], [3.004149, 0.839972, 14.887716], [3.378038, 0.618365, 17.420346], [5.885243, 1.399141, 16.999505], [6.259131, 1.177533, 14.466875], [-0.566024, 12.023342, 14.887716], [-0.192136, 11.801735, 17.420346], [2.31507, 12.582511, 16.999505], [-6.846866, 13.47924, 14.466875], [8.9698, 10.905005, 14.887716], [9.343688, 10.683398, 17.420346], [-3.447117, 11.464174, 16.999505]]}, "relaxed": {"symbols": ["I", "Cd", "I", "I", "Cd", "I", "I", "Cd", "I", "I", "Cd", "I", "I", "Cd", "I", "I", "Cd", "I", "I", "Cd", "I", "I", "Cd", "I", "I", "Cd", "I", "I", "Cd", "I", "I", "Cd", "I", "I", "Cd", "I", "I", "Cd", "I", "Sn", "S", "Sn", "S", "Sn", "S", "Sn", "S", "Sn", "S", "Sn", "S", "Sn", "S", "Sn", "S", "Sn", "S", "Sn", "S", "Sn", "S", "Sn", "S", "Sn", "S", "Sn", "S", "Sn", "S", "Sn", "S", "Sn", "S", "Sn", "S", "Sn", "S", "Sn", "S", "Sn", "S", "Sn", "S", "Sn", "S", "Sn", "S"], "cell": [[15.29801, 0.0, 0.0], [-7.34381, 13.420044, 0.0], [0.0, 0.0, 24.032742]], "positions": [[-1.618587, 10.876141, 7.00276], [-3.3102, 12.570009, 8.772947], [-3.989929, 10.136952, 10.452284], [2.498902, 9.815563, 7.007931], [0.783516, 11.552682, 8.674004], [0.079395, 9.163151, 10.408249], [6.602251, 8.772808, 7.072235], [4.896006, 10.53542, 8.701831], [4.207099, 8.200453, 10.505642], [10.657634, 7.735097, 7.050062], [8.956071, 9.480496, 8.756648], [8.28639, 7.095474, 10.559246], [-0.508807, 6.702893, 7.069827], [-2.267869, 8.448228, 8.699024], [-2.927836, 6.073345, 10.518679], [3.607878, 5.689457, 7.170232], [1.852646, 7.439146, 8.788701], [1.20111, 5.061492, 10.577668], [7.673672, 4.661634, 7.178032], [5.941522, 6.390931, 8.90138], [5.324371, 3.971186, 10.640468], [11.792321, 3.652205, 7.126747], [10.031062, 5.354169, 8.856341], [9.449166, 2.907032, 10.572739], [0.618187, 2.638763, 7.14273], [-1.143913, 4.344541, 8.854383], [13.56147, 1.898263, 10.522599], [4.692977, 1.607377, 7.159997], [2.957625, 3.29906, 8.920335], [2.351131, 0.855728, 10.551217], [8.77107, 0.586892, 7.08332], [7.051403, 2.250613, 8.89493], [-0.907307, 13.185584, 10.494098], [5.544408, 12.961276, 7.035465], [11.173602, 1.240468, 8.785857], [3.189008, 12.221502, 10.41435], [-5.668336, 11.913124, 7.04872], [-0.026661, 0.207184, 8.771558], [7.272824, 11.245059, 10.459317], [2.683939, 12.210375, 14.10937], [3.270421, 9.621036, 14.446672], [3.656402, 9.395816, 16.981119], [6.150633, 10.185409, 16.54187], [6.476278, 9.934906, 13.998165], [7.03165, 7.36453, 14.405216], [7.427736, 7.167696, 16.941993], [9.916296, 7.954643, 16.484735], [10.315518, 7.738586, 13.949087], [10.803165, 5.154311, 14.355562], [11.177838, 4.945611, 16.906522], [-1.611283, 5.714371, 16.526713], [-2.996867, 11.123184, 14.025916], [-2.483308, 8.527281, 14.370542], [-2.15165, 8.286798, 16.929114], [0.37365, 9.065133, 16.650475], [0.755774, 8.848738, 14.11741], [1.300157, 6.263151, 14.453644], [1.655838, 6.025411, 16.989795], [4.162356, 6.819532, 16.589625], [4.518507, 6.563469, 14.052718], [5.059719, 4.007408, 14.506169], [5.439867, 3.805302, 17.037336], [7.931549, 4.595805, 16.550608], [8.280181, 4.377164, 14.002248], [8.813344, 1.802478, 14.446288], [9.200995, 1.598099, 16.990209], [11.701888, 2.36635, 16.544093], [12.041653, 2.142268, 13.998776], [5.231713, 12.97834, 14.370508], [5.623601, 12.763059, 16.912211], [0.173204, 0.115122, 16.50165], [-1.195071, 5.488366, 13.999557], [-0.71794, 2.9088, 14.376436], [-0.353533, 2.684627, 16.919848], [2.162539, 3.458963, 16.545757], [2.566161, 3.235695, 14.016049], [3.055309, 0.671457, 14.43784], [3.40479, 0.450293, 16.982974], [5.927116, 1.231819, 16.621624], [6.295898, 1.048696, 14.078585], [-0.500144, 11.881546, 14.463196], [-0.152399, 11.650332, 17.013904], [2.366199, 12.428726, 16.65808], [0.539047, -0.102254, 13.962606], [9.00747, 10.739036, 14.339144], [9.373273, 10.52207, 16.889806], [-3.408328, 11.300897, 16.558283]]}}, "run_times": ["relaxation in r²SCAN+rVV10, in our DFT code (87 atoms): 285 s on 16 vCPUs (Intel Xeon).", "single point in r²SCAN+rVV10, in our DFT code, 3 runs (39 to 87 atoms): 23 to 140 s each on 16 vCPUs (AMD EPYC, Intel Xeon)."]}